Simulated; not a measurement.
{"formula": "Sr4HgSn2", "space_group": "R-3m", "property": "Mössbauer parameters", "of": {"nucleus": "119Sn"}, "method": {"name": "r²SCAN", "program": "dft", "known_error": "In our tests its isomer shifts missed 27 measured ones by 0.12 mm/s on average, and its splittings were typically a quarter off, and too large for tin(II)."}, "notes": ["The parameters are for atoms at rest. Velocities are for the γ ray of 23.87 keV. The splitting has the sign of eQVzz, for the excited level's tabulated quadrupole moment Q of −132 mb (Stone, IAEA, INDC(NDS)-0833, 2021).", "The isomer shift is against CaSnO₃ or SnO₂, from the density at the nucleus by a straight line that is fitted to the measured shifts of 27 sites. How well it ranks similar crystals hasn't been tested.", "Spin–orbit coupling is left out, which can move the gradients at and beside Hg and Sn. In our tests it moved some heavy elements' by next to nothing, and Bi's in Bi₂Se₃ by over half."], "caution": "The crystal's structure or ground state is in some doubt; see the notes after the results.", "structure": {"cell": {"a": 5.681, "c": 27.804}, "sites": [["Sr", "6c", 0, 0, 0.1242], ["Sr", "6c", 0, 0, 0.3744], ["Hg", "3a", 0, 0, 0], ["Sn", "6c", 0, 0, 0.2486]], "relaxed_in": "r²SCAN", "starting_structure": "a calculated one from the Alexandria database"}, "values": {"sites": {"Sn": {"isomer_shift_mm_per_s": 1.88, "quadrupole_splitting_mm_per_s": -0.06, "Vzz_1e21_V_per_m2": 0.78, "asymmetry": 0, "Vzz_axis": "along c (towards a neighbouring Sr)"}}}, "ground_state": {"method": "r²SCAN", "program": "dft", "energy_above_hull_meV_per_atom": 6, "magnetic_order": "none"}, "notes_on_the_results": {"notes": ["By Löwdin's projections, Sn's valence shell holds 1.36 s and 3.47 p electrons, of which the p orbital along the axis of Vzz holds 1.15 electrons, and the two across it 1.16 each on average. These counts move charge from anions to cations, so they compare only between sites with like neighbours, and to about 0.03 electron. In our tests an imbalance of under 0.2 electron followed the gradient poorly. In a few test crystals an s electron was worth about +3.6 mm/s of shift, and a p electron −0.4.", "The remaining notes are on the crystal's structure and ground state.", "In r²SCAN, a gap as narrow as this crystal's is often half the real one, or less."]}, "run_times": {"this_property": ["r²SCAN single point with electric field gradients (7 atoms, 196 k-points): 20 s on 4 vCPUs (Intel Xeon).", "r²SCAN single point (7 atoms, 196 k-points): 31 s on 4 vCPUs (Intel Xeon).", "Together these used 3.4 vCPU-minutes."]}}